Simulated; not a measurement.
{"formula": "Ba5Si4", "space_group": "C2/m", "property": "relaxed structure and formation energy", "method": {"name": "r²SCAN", "program": "dft", "known_error": "On alloys and other crystals with few anions or none in our tests, it missed measured formation enthalpies by 0.05 eV per atom and volumes by 1.5% on average. Its competing phases and elements may have used any of our builds. Put on one zero, their energies agreed within 0.13 meV per atom in nine of ten, but about one magnetic run in fifty ended in another state."}, "notes": ["A learned potential took the relaxation's first steps, and DFT finished it. No distortion of lower symmetry was looked for, except any that an order of spins or orbitals brings, so the crystal may be unstable against one.", "The hull is built from a list of measured and predicted phases of these elements, in the same method. Most of those were relaxed by a learned potential and then loosely by DFT, which in a few left the potential's cell as it was.", "The states at the Fermi level are averaged over about 0.1 eV.", "A label such as Ba1 counts that element's sites, in the structure's order.", "The formation energy is relative to bcc Ba and diamond Si.", "Our list of phases has no other structure of this formula, so none was compared."], "structure": {"cell": {"a": 11.869, "b": 5.114, "c": 10.928, "beta": 114.25}, "sites": [["Ba", "2a", 0, 0, 0], ["Ba", "4i", 0.107, 0, 0.4049], ["Ba", "4i", 0.2451, 0, 0.8242], ["Si", "4i", 0.4072, 0, 0.3895], ["Si", "4i", 0.4493, 0, 0.1868]], "relaxed_in": "r²SCAN", "before_relaxation": {"source": "a calculated one from the Alexandria database", "space_group": "C2/m", "cell": {"a": 12.119, "b": 5.072, "c": 10.926, "beta": 113.5}, "sites": [["Ba", "2a", 0, 0, 0], ["Ba", "4i", 0.1086, 0, 0.403], ["Ba", "4i", 0.2427, 0, 0.8226], ["Si", "4i", 0.4096, 0, 0.3916], ["Si", "4i", 0.4518, 0, 0.1886]]}}, "values": {"formation_energy_eV_per_atom": -0.473, "energy_above_hull_meV_per_atom": 32, "cohesive_energy_eV_per_atom": 3.68, "band_gap_eV": 0.0, "states_at_fermi_level_per_eV_per_atom": 0.23, "unenhanced_sommerfeld_coefficient_mJ_per_K2_per_mol_of_atoms": 0.55, "density_g_per_cm3": 4.39, "volume_Å3_per_atom": 33.6, "magnetic_order": "none", "dimensions_of_bonding": 3, "is_polar": false, "nearest_neighbours_Å": {"Si–Si": 2.46, "Ba–Si": 3.41}, "neighbours": {"Ba1": "4 Si at 3.48 Å and 8 Ba (4 at 3.82, 2 at 4.07 and 2 at 4.09 Å)", "Ba2": "7 Si at 3.44 to 3.64 Å and 8 Ba at 3.89 to 4.42 Å", "Ba3": "6 Si at 3.41 to 3.70 Å and 7 Ba at 3.82 to 4.42 Å", "Si1": "2 Si at 2.46 and 2.51 Å (116° apart) and 7 Ba at 3.43 to 3.64 Å", "Si2": "1 Si at 2.46 Å and 8 Ba at 3.41 to 3.70 Å"}, "lowest_mixture_of_other_formulas": [{"formula": "Ba3Si2", "space_group": "P4_32_12", "share_of_atoms": 0.556, "formation_energy_eV_per_atom": -0.484, "structure_is_by_analogy": true}, {"formula": "BaSi", "space_group": "Cmcm", "share_of_atoms": 0.444, "formation_energy_eV_per_atom": -0.531, "structure_is_from": "the Materials Project"}], "energy_above_that_mixture_meV_per_atom": 32}, "notes_on_the_results": {"notes": ["The relaxed crystal is itself among the listed phases, one from Alexandria.", "No moments survive from a start with parallel spins.", "It has no gap, as the valence and conduction bands overlap, by at least 0.26 eV."]}, "run_times": {"relaxation_and_ground_state": ["The learned potential PET-MAD, first guess at the structure, which DFT may not use (9 atoms): 16 s on 4 vCPUs (Intel Xeon).", "r²SCAN single point, 2 runs (9 atoms): 10 s (120 k-points, light settings) and 18 s (50 k-points, spin-polarised) on 4 vCPUs (AMD EPYC).", "r²SCAN single point, 2 runs (9 atoms): 8 s (120 k-points, spin-polarised, light settings) and 9 s (288 k-points) on 16 vCPUs (AMD EPYC).", "r²SCAN relaxation (9 atoms, 144 k-points, 5 steps): 10 s on 16 vCPUs (AMD EPYC).", "r²SCAN single point with band energies, 3 runs (9 atoms, 192 k-points): from 8 s (bands at 11 k-points) to 15 s (bands at 252 k-points) on 16 vCPUs (AMD EPYC), summing to 33 s.", "Together these used 19 vCPU-minutes."]}}